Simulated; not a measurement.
{"formula": "C4H5GdN2O7S", "space_group": "P2_1/c", "property": "orbital make-up of the electronic states", "method": {"name": "r²SCAN+rVV10, with Löwdin's projections of the states", "program": "our DFT code", "known_error": "In our tests on 61 crystals, our DFT code and VASP agreed within 0.05 eV on a centre and 1 point on a share nine times in ten, but another choice of orbitals often changes a share by 10 to 60% of itself, and typically moves a centre by 0.1 eV, or by 0.3 for an early metal's d and 0.7 for a metal's p."}, "notes": ["Our DFT code projects the states on free atoms' orbitals, made orthogonal by Löwdin's method, and our own script averages over energy, so counts and shares are approximate.", "A shell's centre is the mean energy of the middle 80% of its filled states, over all its element's atoms, and its marks are the means around their 10% and 90% points. Its count includes its share of the bonds, so a formally empty shell has one too.", "r²SCAN puts Gd's filled 4f states about 3 eV too high, and its empty ones too low.", "Energies are from the valence-band top, and states are counted down to −12 eV. A shell may have gaps between its marks, so its centre is a mean and needn't be a level. Weight in a distant band can pull a mark far out, and the centre too.", "The shares of the highest filled and the lowest empty state are means over any states that are degenerate with them. Those within 0.3 eV can differ, since a flatter band nearby can outweigh that state.", "The rest of the states lies in shells that aren't named, such as most elements' outer s, or in no orbital, as between the atoms. Most metals' empty p shells aren't projected on, so their neighbours' counts and shares take in part of that weight.", "The d shell of Gd is wide enough to take in part of the neighbours' states, so its weight in the filled states can be too high.", "These states are calculated without spin–orbit coupling, which would split Gd 4f.", "The remaining notes are on the crystal's structure and ground state.", "The gap in r²SCAN+rVV10 is typically 20 to 30% too narrow, by our tests.", "r²SCAN+rVV10 can choose the wrong magnetic order, or give one to a crystal that really has none."], "caution": "Some of these results are doubtful; see the notes after them.", "values": {"filled_shells": {"Gd 5d": {"electrons_per_atom": 1.2, "centre_eV": -4.37, "lower_mark_eV": -8.3, "upper_mark_eV": -1.8}, "Gd 4f": {"electrons_per_atom": 7.1, "centre_eV": -3.06, "lower_mark_eV": -3.4, "upper_mark_eV": -2.7}, "C 2p": {"electrons_per_atom": 2.4, "centre_eV": -5.47, "lower_mark_eV": -10.3, "upper_mark_eV": -0.6}, "O 2p": {"electrons_per_atom": 4.8, "centre_eV": -3.67, "lower_mark_eV": -7.6, "upper_mark_eV": -1.3}, "N 2p": {"electrons_per_atom": 3.6, "centre_eV": -5.16, "lower_mark_eV": -10.5, "upper_mark_eV": -1.9}, "H 1s": {"electrons_per_atom": 0.5, "centre_eV": -7.36, "lower_mark_eV": -10.4, "upper_mark_eV": -4.9}, "S 3p": {"electrons_per_atom": 1.2, "centre_eV": -6.94, "lower_mark_eV": -7.6, "upper_mark_eV": -4.8}}, "shares_within_0.3_eV_of_the_valence_band_top_percent": {"C 2p": 85, "O 2p": 10, "N 2p": 4, "the rest": 1}, "shares_within_0.3_eV_of_the_conduction_band_bottom_percent": {"Gd 4f": 77, "C 2p": 12, "O 2p": 5, "N 2p": 2, "Gd 5d": 2, "the rest": 2}, "shares_of_the_highest_filled_state_percent": {"C 2p": 85, "O 2p": 9, "N 2p": 5, "the rest": 1}, "shares_of_the_lowest_empty_state_percent": {"Gd 4f": 55, "C 2p": 28, "O 2p": 10, "N 2p": 3, "Gd 5d": 1, "the rest": 2}, "other_spins_edge_below_the_valence_band_top_eV": 0.01, "other_spins_edge_above_the_conduction_band_bottom_eV": 0.09, "top_and_bottom_have_opposite_spins": true}, "structure": {"cell": {"a": 11.104, "b": 6.478, "c": 12.109, "beta": 107.8}, "sites": [["Gd", "4e", 0.1615, 0.1366, 0.1065], ["C", "4e", 0.2767, 0.2236, 0.8917], ["C", "4e", 0.391, 0.2341, 0.9918], ["C", "4e", 0.4838, 0.7375, 0.9986], ["C", "4e", 0.4927, 0.2277, 0.1745], ["O", "4e", 0.0415, 0.0196, 0.226], ["O", "4e", 0.0514, 0.6807, 0.5104], ["O", "4e", 0.1331, 0.0075, 0.6007], ["O", "4e", 0.178, 0.1562, 0.9121], ["O", "4e", 0.1978, 0.6203, 0.9394], ["O", "4e", 0.2638, 0.7001, 0.6256], ["O", "4e", 0.2824, 0.2194, 0.2942], ["N", "4e", 0.3782, 0.2124, 0.1007], ["N", "4e", 0.4215, 0.7435, 0.8828], ["H", "4e", 0.0365, 0.0593, 0.8085], ["H", "4e", 0.0807, 0.5273, 0.8055], ["H", "4e", 0.327, 0.7236, 0.8474], ["H", "4e", 0.433, 0.7177, 0.0605], ["H", "4e", 0.4826, 0.7203, 0.2328], ["S", "4e", 0.1632, 0.6758, 0.0423]], "relaxed_in": "r²SCAN+rVV10", "starting_structure": "a measured one from the Crystallography Open Database"}, "ground_state": {"method": "r²SCAN+rVV10", "program": "our DFT code", "energy_above_hull_meV_per_atom": 96, "magnetic_order": "ferromagnetic", "kind_of_order_is_decided_in_this_method": false}, "notes_on_the_results": {"notes": ["What a shell has below the lowest energy that is counted, as in the 2s bands of N, O and F, is left out, so its count can be short. That limit may run through a band here, so the marks and centres of C 2p, N 2p and H 1s may depend on it.", "The remaining notes are on the crystal's structure and ground state.", "The magnetic order is undecided, since the lowest states are too close to rank with confidence."]}, "run_times": {"this_property": ["Our DFT code, r²SCAN+rVV10 single point with density of states (80 atoms, 36 k-points, 270-point k-mesh for the density of states, spin-polarised): 9.7 min on 16 vCPUs (AMD EPYC)."]}}